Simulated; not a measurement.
{"formula": "Ba12SrAu6", "space_group": "Im-3", "property": "relaxed structure and formation energy", "method": {"name": "r²SCAN", "program": "dft", "known_error": "On alloys and other crystals with few anions or none in our tests, it missed measured formation enthalpies by 0.05 eV per atom and volumes by 1.5% on average. Its competing phases and elements may have used any of our builds. Put on one zero, their energies agreed within 0.13 meV per atom in nine of ten, but about one magnetic run in fifty ended in another state."}, "notes": ["A learned potential took the relaxation's first steps, and DFT finished it. No distortion of lower symmetry was looked for, except any that an order of spins or orbitals brings, so the crystal may be unstable against one.", "The values with spin–orbit coupling rest on a further run, with no atom moved and the spins started along c. All the others leave it out.", "The hull is built from a list of measured and predicted phases of these elements, in the same method. Most of those were relaxed by a learned potential and then loosely by DFT, which in a few left the potential's cell as it was.", "In our tests the cohesive energies of 22 transition metals missed by 0.4 eV per atom on average, and a compound carries its elements' errors in proportion.", "The states at the Fermi level are averaged over about 0.1 eV.", "The formation energy is relative to bcc Ba, fcc Sr (ferromagnetic in r²SCAN, unlike the real metal; the moments lower that metal by about 8 meV per Sr atom) and fcc Au.", "Our list of phases has no other structure of this formula, so none was compared.", "r²SCAN can give a metal moments that are too large, or that the real one lacks, and can choose the wrong order."], "caution": "Some of these results are doubtful; see the notes after them.", "structure": {"cell": {"a": 12.12}, "sites": [["Ba", "24g", 0, 0.1775, 0.3225], ["Sr", "2a", 0, 0, 0], ["Au", "12e", 0.1222, 0, 0.5]], "relaxed_in": "r²SCAN", "before_relaxation": {"source": "a calculated one from the Alexandria database", "space_group": "Im-3", "cell": {"a": 12.128}, "sites": [["Ba", "24g", 0, 0.1787, 0.3181], ["Sr", "2a", 0, 0, 0], ["Au", "12e", 0.122, 0, 0.5]]}}, "values": {"formation_energy_eV_per_atom": -0.507, "energy_above_hull_meV_per_atom": 32, "cohesive_energy_eV_per_atom": 2.97, "band_gap_eV": 0.0, "states_at_fermi_level_per_eV_per_atom": 0.78, "unenhanced_sommerfeld_coefficient_mJ_per_K2_per_mol_of_atoms": 1.84, "density_g_per_cm3": 5.44, "volume_Å3_per_atom": 46.85, "magnetic_order": "ferromagnetic", "kind_of_order_is_decided_in_this_method": false, "net_moment_μB_per_formula_unit": 0.71, "formation_energy_with_spin_orbit_eV_per_atom": -0.505, "band_gap_with_spin_orbit_eV": 0.0, "dimensions_of_bonding": 3, "is_polar": false, "nearest_neighbours_Å": {"Au–Au": 2.96, "Ba–Au": 3.24, "Ba–Sr": 4.46}, "neighbours": {"Ba": "3 Au (1 at 3.24 and 2 at 3.38 Å), 6 Ba (2 at 4.30 and 4 at 4.46 Å) and 1 Sr at 4.46 Å", "Sr": "12 Ba at 4.46 Å [icosahedron]", "Au": "1 Au at 2.96 Å and 6 Ba (2 at 3.24 and 4 at 3.38 Å)"}, "lowest_mixture_of_other_formulas": [{"formula": "Ba5SrAu3", "space_group": "P2/m", "share_of_atoms": 0.474, "formation_energy_eV_per_atom": -0.569, "structure_is_from": "Alexandria"}, {"formula": "Ba2Au", "space_group": "Fd-3m", "share_of_atoms": 0.316, "formation_energy_eV_per_atom": -0.562, "structure_is_from": "Alexandria"}, {"formula": "Ba3Au", "space_group": "P6_322", "share_of_atoms": 0.21, "formation_energy_eV_per_atom": -0.436, "structure_is_from": "our own calculations"}], "energy_above_that_mixture_meV_per_atom": 32}, "notes_on_the_results": {"notes": ["A rougher run with slight opposed spins ended close enough in energy to parallel spins that those may not be the lowest, so the kind of order isn't decided.", "Its states at the Fermi level have no value with spin–orbit coupling, since the ground state and the further runs with it and without it don't all have the same net moment, which may or may not be the coupling's doing."]}, "run_times": {"relaxation_and_ground_state": ["The learned potential PET-MAD, first guess at the structure, which DFT may not use (19 atoms): 12 s on 4 vCPUs (AMD EPYC).", "r²SCAN single point, 4 runs (19 atoms): from 23 s (32 k-points, light settings) to 76 s (3×3×3 k-mesh, spin-polarised) on 4 vCPUs (Intel Xeon), summing to 3.4 min.", "r²SCAN single point, 5 runs (spin-polarised, light settings): from 34 s to 92 s (both of those: 19 atoms, 32 k-points) on 16 vCPUs, summing to 5.2 min.", "r²SCAN relaxation, 3 runs (19 atoms): from 26 s (5×5×5 k-mesh, 3 steps) to 86 s (4×4×4 k-mesh, spin-polarised, 5 steps) on 16 vCPUs (Intel Xeon), summing to 3.1 min.", "r²SCAN single point with band energies (19 atoms, 5×5×5 k-mesh, bands at 23 k-points, spin-polarised): 72 s on 16 vCPUs (Intel Xeon).", "r²SCAN single point with density of states (19 atoms, 3×3×3 k-mesh, 6×6×6 k-mesh for the density of states, spin-polarised): 20 s on 16 vCPUs (Intel Xeon).", "r²SCAN+SOC single point with density of states (19 atoms, 3×3×3 k-mesh, 6×6×6 k-mesh for the density of states): 8.4 min on 16 vCPUs (Intel Xeon).", "Together these used 5.1 vCPU-hours."]}}